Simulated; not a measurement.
{"formula": "La2FeRu2", "space_group": "Immm", "property": "Bader charges", "method": {"name": "r²SCAN, with Bader's analysis of the density", "program": "our DFT code", "known_error": "In our tests on over 100 crystals, our DFT code's and VASP's mean charges of an element differed by 0.01 e in the median, and by about 0.3 e at most, in perchlorates, where our DFT code's match a calculation with all the electrons."}, "notes": ["A Bader charge is not an oxidation state: in a salt it's usually smaller, and in an alloy it also counts how the atoms share the space.", "Our own script averages the atoms' charges, and gives any maximum of the density on a bond between two like atoms of a non-metal or metalloid to those atoms.", "Electrons between the atoms, as in an electride, count as an atom's unless the density has a maximum there.", "The remaining notes are on the crystal's structure and ground state.", "r²SCAN puts the magnetic metals Cr, Fe and Co too low in energy beside many of their compounds, so one that has been made can seem unstable, most of all where that element is among its competing phases.", "r²SCAN can give a metal moments that are too large, or that the real one lacks, and can choose the wrong order."], "caution": "The crystal's structure or ground state is in some doubt; see the notes after the results.", "values": {"mean_charges_e": {"La": 1.22, "Fe": 0.02, "Ru": -1.23}, "mean_basin_volumes_Å3": {"La": 21.8, "Fe": 16.2, "Ru": 23.0}}, "structure": {"cell": {"a": 4.029, "b": 6.022, "c": 8.727}, "sites": [["La", "4i", 0, 0, 0.2973], ["Fe", "2b", 0, 0.5, 0.5], ["Ru", "4g", 0, 0.2502, 0]], "relaxed_in": "r²SCAN", "starting_structure": "a calculated one from the Alexandria database"}, "ground_state": {"method": "r²SCAN", "program": "our DFT code", "energy_above_hull_meV_per_atom": 61, "magnetic_order": "antiferromagnetic"}, "notes_on_the_results": {"notes": ["The remaining notes are on the crystal's structure and ground state.", "A non-collinear magnetic order, of which none was calculated, is likely to be lower.", "In its magnetic order, a distortion strains the crystal by up to 1.3% and shifts atoms by up to 0.04 Å, which is averaged out in the structure that is given."]}, "run_times": {"this_property": ["Our DFT code, r²SCAN single point with Bader charges (10 atoms, 384 k-points, spin-polarised): 41 s on 16 vCPUs (AMD EPYC)."]}}